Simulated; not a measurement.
{"formula": "NiRu3As6P2", "space_group": "P2/m", "property": "Mössbauer parameters", "of": {"nucleus": "99Ru"}, "method": {"name": "r²SCAN", "program": "dft", "known_error": "In our tests its isomer shifts missed 11 measured ones by 0.06 mm/s on average, of a range of 1.9."}, "notes": ["The parameters are for atoms at rest. Velocities are for the γ ray of 89.4 keV. The coupling is eQVzz, for the excited level's tabulated quadrupole moment Q of +231 mb (Stone, IAEA, INDC(NDS)-0833, 2021). A site's number counts its element's sites in the structure's order.", "The isomer shift is against Ru metal, from the density at the nucleus by a straight line that is fitted to the measured shifts of 11 sites. Four of those are complex ions, which we calculated in salts of our own choice. We haven't compared this nucleus's calculated couplings with measured ones.", "Where the asymmetry is near 1, the signs and Vzz's axis say little."], "values": {"sites": {"Ru1": {"isomer_shift_mm_per_s": -0.36, "quadrupole_coupling_mm_per_s": 1.22, "Vzz_1e21_V_per_m2": 15.8, "asymmetry": 0.78, "Vzz_axis": "along b"}, "Ru2": {"isomer_shift_mm_per_s": -0.37, "quadrupole_coupling_mm_per_s": 1.07, "Vzz_1e21_V_per_m2": 13.8, "asymmetry": 0.84, "Vzz_axis": "along b"}}, "mean_isomer_shift_mm_per_s": -0.37}, "structure": {"cell": {"a": 5.29, "b": 3.014, "c": 12.111, "beta": 90.83}, "sites": [["Ni", "1a", 0, 0, 0], ["Ru", "1c", 0, 0, 0.5], ["Ru", "2n", 0.4829, 0.5, 0.7503], ["As", "2m", 0.1637, 0, 0.1863], ["As", "2n", 0.3154, 0.5, 0.9365], ["As", "2n", 0.3299, 0.5, 0.4323], ["P", "2m", 0.1724, 0, 0.6829]], "relaxed_in": "r²SCAN", "starting_structure": "a calculated one, made by putting other elements into a structure from the Materials Project or the Crystallography Open Database and relaxing it with the learned potential PET-OMat"}, "ground_state": {"method": "r²SCAN", "program": "dft", "energy_above_hull_meV_per_atom": 38, "magnetic_order": "none"}, "notes_on_the_results": {"notes": ["By Löwdin's projections, Ru1's d orbitals hold 7.41 electrons, and dxy + dx²−y² − (dxz + dyz)/2 − dz² is +0.19, with z along the axis of Vzz; Ru2's d orbitals hold 7.41 electrons, and dxy + dx²−y² − (dxz + dyz)/2 − dz² is +0.19, with z along the axis of Vzz. These counts move charge from anions to cations, so they compare only between sites with like neighbours, and to about 0.03 electron. A positive imbalance makes Vzz more positive, but uneven p orbitals, which aren't counted, often outweigh it."]}, "run_times": {"this_property": ["r²SCAN single point with electric field gradients, 2 runs (12 atoms): 22 s (432 k-points) and 33 s (1,008 k-points) on 16 vCPUs (AMD EPYC).", "r²SCAN single point (12 atoms, 432 k-points): 22 s on 16 vCPUs (AMD EPYC).", "Together these used 21 vCPU-minutes."]}}